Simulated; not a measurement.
{"formula": "NiCoV4O12", "space_group": "P1", "property": "electronic permittivity and Born charges", "method": {"name": "HSE06 perturbation theory, with the ions held, on the structure from r²SCAN+U (U = 2.4 eV on Ni, 2.3 eV on Co and 1 eV on V), in its magnetic order", "program": "dft", "known_error": "In our tests of HSE06 on 15 magnetic insulators, beside four in which it gave no value or didn't finish, the electronic permittivity was typically 6% from the measured one, and no crystal's mean error was much over 10%, except in two compounds of Eu, whose values were 20 and 51% too high."}, "notes": ["The indices and the reflectance, at normal incidence, hold well below the gap and above the vibrations, and the polarisability is by Clausius and Mossotti's relation. A single permittivity is a mean over directions, and the single index and the reflectance follow from the mean electronic permittivity. The principal indices are listed lowest first, and the birefringence is their spread.", "Tensors have x along a and y in the plane of a and b, and a Born tensor is that of the atom at its site's listed position, with a row for each direction of the field. An element's sites are numbered in the structure's order.", "The structure's stability wasn't tested in HSE06.", "The remaining notes are on the crystal's structure and ground state.", "In our tests on oxides, the gap in r²SCAN with a U missed measured ones by 0.5 eV on average, and was about as often too wide as too narrow.", "r²SCAN+U can choose the wrong magnetic order, or give one to a crystal that really has none.", "With a U, an order of the d orbitals can distort a crystal far more than it really does."], "caution": "The crystal's structure or ground state is in some doubt; see the notes after the results.", "structure": {"cell": {"a": 5.764, "b": 6.669, "c": 6.68, "alpha": 83.71, "beta": 74.64, "gamma": 74.41}, "sites": [["Ni", "1a", 0, 0, 0], ["Co", "1a", 0.4986, 0.1683, 0.8318], ["V", "1a", 0.008, 0.8795, 0.5273], ["V", "1a", 0.4943, 0.2857, 0.3044], ["V", "1a", 0.5063, 0.6967, 0.711], ["V", "1a", 0.9907, 0.4718, 0.1236], ["O", "1a", 0.0267, 0.9965, 0.2958], ["O", "1a", 0.1058, 0.2803, 0.9519], ["O", "1a", 0.1952, 0.4321, 0.2882], ["O", "1a", 0.3054, 0.7298, 0.5448], ["O", "1a", 0.384, 0.8893, 0.8814], ["O", "1a", 0.4777, 0.165, 0.5341], ["O", "1a", 0.5271, 0.4655, 0.8295], ["O", "1a", 0.6135, 0.1167, 0.1107], ["O", "1a", 0.6935, 0.4533, 0.2707], ["O", "1a", 0.8043, 0.7149, 0.5659], ["O", "1a", 0.8948, 0.0501, 0.7195], ["O", "1a", 0.9716, 0.7039, 0.0074]], "relaxed_in": "r²SCAN+U (U = 2.4 eV on Ni, 2.3 eV on Co and 1 eV on V)", "starting_structure": "a calculated one from the Materials Project"}, "values": {"electronic_permittivity": 4.09, "refractive_index": 2.02, "principal_refractive_indices": [1.987, 2.013, 2.069], "birefringence": 0.082, "reflectance_below_the_gap": 0.115, "electronic_polarisability_Å3_per_formula_unit": 28.9, "electronic_permittivity_tensor": [[4.28, 0, 0], [0, 4.0, -0.05], [0, -0.05, 4.0]], "born_charges_e": [{"site": "Ni", "mean": 2.62, "tensor": [[2.14, 0.03, 0.02], [-0.03, 2.86, 0.18], [-0.06, 0.2, 2.87]]}, {"site": "Co", "mean": 2.69, "tensor": [[2.2, 0, 0.05], [-0.1, 2.97, 0.14], [-0.03, 0.14, 2.89]]}, {"site": "V1", "mean": 4.62, "tensor": [[5.86, -0.01, -0.12], [-0.12, 3.62, 0.16], [0.17, -0.63, 4.4]]}, {"site": "V2", "mean": 4.64, "tensor": [[5.86, 0, -0.12], [-0.13, 3.63, 0.12], [0.12, -0.66, 4.43]]}, {"site": "V3", "mean": 4.64, "tensor": [[5.84, -0.13, -0.01], [0.1, 4.44, -0.65], [-0.14, 0.08, 3.63]]}, {"site": "V4", "mean": 4.63, "tensor": [[5.87, -0.13, 0.02], [0.14, 4.39, -0.66], [-0.13, 0.12, 3.65]]}, {"site": "O1", "mean": -1.72, "tensor": [[-0.89, 0.03, -0.16], [0.08, -0.98, 0.55], [-0.38, 1.14, -3.3]]}, {"site": "O2", "mean": -1.79, "tensor": [[-1.18, -0.04, 0.12], [-0.16, -2.53, -1.0], [0.43, -1.1, -1.68]]}, {"site": "O3", "mean": -2.44, "tensor": [[-4.9, 1.76, -1.64], [1.27, -1.21, 0.36], [-1.23, 0.33, -1.22]]}, {"site": "O4", "mean": -2.43, "tensor": [[-4.84, 1.71, -1.67], [1.25, -1.21, 0.35], [-1.23, 0.31, -1.23]]}, {"site": "O5", "mean": -1.79, "tensor": [[-1.19, 0.02, 0.15], [-0.11, -2.54, -1.01], [0.43, -1.09, -1.64]]}, {"site": "O6", "mean": -1.73, "tensor": [[-0.89, 0.03, -0.17], [0.11, -1.04, 0.63], [-0.36, 1.16, -3.27]]}, {"site": "O7", "mean": -1.74, "tensor": [[-0.88, -0.15, 0.02], [-0.39, -3.26, 1.24], [0.08, 0.7, -1.07]]}, {"site": "O8", "mean": -1.82, "tensor": [[-1.18, 0.15, -0.01], [0.42, -1.75, -1.14], [-0.14, -1.07, -2.51]]}, {"site": "O9", "mean": -2.43, "tensor": [[-4.86, -1.61, 1.77], [-1.2, -1.22, 0.3], [1.29, 0.36, -1.22]]}, {"site": "O10", "mean": -2.44, "tensor": [[-4.9, -1.58, 1.8], [-1.18, -1.2, 0.32], [1.28, 0.37, -1.22]]}, {"site": "O11", "mean": -1.79, "tensor": [[-1.18, 0.11, -0.08], [0.43, -1.73, -1.14], [-0.21, -1.02, -2.46]]}, {"site": "O12", "mean": -1.72, "tensor": [[-0.87, -0.17, 0.03], [-0.38, -3.24, 1.24], [0.1, 0.65, -1.05]]}]}, "ground_state": {"method": "r²SCAN+U", "program": "dft", "energy_above_hull_meV_per_atom": 0, "magnetic_order": "ferromagnetic", "kind_of_order_is_decided_in_this_method": false}, "notes_on_the_results": {"notes": ["The remaining notes are on the crystal's structure and ground state.", "The crystal's structure is within 0.1 Å of space group C2.", "The crystal's relaxation began in space group C2 with 18 atoms in the primitive cell, and didn't keep that symmetry.", "The magnetic order is undecided, since the lowest states are too close to rank with confidence.", "The gap depends on the order: in r²SCAN+U and on the same k-points, another state, with opposed spins and no net moment, has a gap that is 0.08 eV wider."]}, "run_times": {"this_property": ["HSE06 single point (18 atoms, 3×3×3 k-mesh, spin-polarised): 5.1 min on 16 vCPUs (AMD EPYC).", "HSE06 DFPT permittivity and Born charges with their ground state (18 atoms, 3×3×3 k-mesh, further k-points of its own for the field's response, spin-polarised): 5.2 min on 32 vCPUs (AMD EPYC).", "Together these used 4.1 vCPU-hours."]}}